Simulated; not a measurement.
{"formula": "C15H11NO3", "space_group": "P-1", "property": "refractive index and optical absorption", "method": {"name": "r²SCAN+rVV10 by independent particles, moved to HSE06's gap, without excitons, local fields, phonons or spin–orbit coupling", "program": "dft", "known_error": "In our tests on three crystals of molecules or rare-gas atoms the refractive index was 6 to 9% too high, partly because their relaxed cells are denser than the measured ones."}, "notes": ["Local fields, which are strong in a molecule or a molecular ion, would lower the index most along its bonds, and can halve the birefringence, though they hardly changed a carbonate's.", "The onsets rest on HSE06's gap, which is too narrow in such crystals, and leave out excitons, which lower a real edge and so take back much of that error, or reverse it. In our two tests, that gap lay 0.3 and 0.4 eV above the measured edge of absorption.", "Coordinates of k are in the reciprocal axes of the conventional cell.", "The remaining notes are on the crystal's structure and ground state.", "In a crystal of molecules, the gap in r²SCAN+rVV10 was typically 35 to 45% narrower than by G₀W₀ in our tests."], "structure": {"cell": {"a": 6.37, "b": 9.653, "c": 10.149, "alpha": 66, "beta": 74.45, "gamma": 75.82}, "sites": [["C", "2i", 0.0277, 0.2021, 0.4438], ["C", "2i", 0.0171, 0.3388, 0.8009], ["C", "2i", 0.0369, 0.3143, 0.9417], ["C", "2i", 0.0655, 0.8484, 0.4086], ["C", "2i", 0.092, 0.7843, 0.6599], ["C", "2i", 0.1147, 0.7454, 0.9146], ["C", "2i", 0.1871, 0.3961, 0.6854], ["C", "2i", 0.1979, 0.3168, 0.1215], ["C", "2i", 0.2202, 0.3488, 0.9647], ["C", "2i", 0.28, 0.8834, 0.3599], ["C", "2i", 0.3072, 0.8201, 0.6114], ["C", "2i", 0.3718, 0.4298, 0.7095], ["C", "2i", 0.3733, 0.9367, 0.2023], ["C", "2i", 0.3901, 0.4072, 0.8503], ["C", "2i", 0.3994, 0.8677, 0.4635], ["H", "2i", 0.0295, 0.1364, 0.6716], ["H", "2i", 0.1251, 0.6873, 0.2186], ["H", "2i", 0.1348, 0.8641, 0.887], ["H", "2i", 0.1929, 0.2295, 0.4069], ["H", "2i", 0.1755, 0.4154, 0.5743], ["H", "2i", 0.2789, 0.676, 0.9115], ["H", "2i", 0.3717, -0.0029, 0.9437], ["H", "2i", 0.4036, 0.8088, 0.6892], ["H", "2i", 0.4346, 0.105, 0.5731], ["H", "2i", 0.5006, 0.4759, 0.6174], ["H", "2i", 0.4718, 0.5621, 0.1297], ["O", "2i", 0.27, 0.9475, 0.11], ["O", "2i", 0.3274, 0.3361, 0.1803], ["O", "2i", 0.4272, 0.0277, 0.8334], ["N", "2i", 0.0016, 0.7385, 0.8094]], "relaxed_in": "r²SCAN+rVV10", "starting_structure": "a measured one from the Crystallography Open Database"}, "values": {"refractive_index_at_long_wavelengths": 1.89, "electronic_permittivity": 3.58, "refractive_index_at_589_nm": 1.98, "refractive_index_at_589_nm_by_polarisation": {"at 28° from b": 1.54, "at 21° from a": 2.01, "at 36° from c": 2.32}, "birefringence_at_long_wavelengths": 0.632, "birefringence_at_589_nm": 0.783, "abbe_number": 12, "onset_of_direct_absorption_at_1_per_μm_eV": 3.68, "onset_above_band_gap_eV": 0.08, "onset_of_direct_absorption_at_10_per_μm_eV": 3.69, "direct_absorption_at_589_nm_per_μm": 0, "efficiency_of_an_ideal_solar_cell_0.5_μm_thick_by_direct_absorption_percent": 0.6}, "ground_state": {"method": "r²SCAN+rVV10", "program": "dft", "energy_above_hull_meV_per_atom": 173, "magnetic_order": "none"}, "notes_on_the_results": {"notes": ["Every transition is moved up by 0.68 eV, which makes the least direct gap 3.68 eV, as in HSE06. The band gap in HSE06 is 3.60 eV, and without phonons nothing is absorbed between the two.", "The transition across r²SCAN+rVV10's least direct gap, at a point near k = (0.1, 0.04, 0.27), is weak: its Kane energy 2|p|²/m is 0.07 eV, as a mean over polarisations. The first transition at that point whose mean Kane energy is 1 eV or more lies 0.19 eV higher. But absorption is strong just above that gap, so the transition across the least direct gap doesn't describe the edge.", "Some polarisation reaches 1 per μm at 3.68 eV, and at 3.81 eV all of them do, a spread of 0.13 eV. The first polarisation lies at 37° from c and the last at 37° from a, 87° apart.", "Up to 11 eV, the mean ε₂, smoothed by 0.1 eV, has 5 peaks, of which the lowest in energy and the most prominent are 7.9 at 3.9 eV, 2.9 at 4.7 eV, 3.9 at 6.0 eV and 1.6 at 7.5 eV.", "The remaining notes are on the crystal's structure and ground state.", "Its volume ends 7% smaller than in the measured structure from which it began. The calculation leaves out thermal and zero-point expansion."]}, "run_times": {"this_property": ["HSE06 single point with band energies (60 atoms, 24 k-points, bands at 8 k-points): 54 s on 32 vCPUs (Intel Xeon).", "r²SCAN+rVV10 single point with independent-particle optics (60 atoms, 36 k-points, 18-point k-mesh for the optics, 231 bands, k·p interpolation between the k-points): 30 s on 16 vCPUs (AMD EPYC).", "r²SCAN+rVV10 single point with independent-particle optics (60 atoms, 36 k-points, 1 k-point for the optics, 82 empty bands): 44 s on 16 vCPUs (Intel Xeon).", "Together these used 49 vCPU-minutes."]}}